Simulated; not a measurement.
{"formula": "Tm2H4S", "space_group": "R-3m", "property": "relaxed structure and formation energy", "method": {"name": "r²SCAN", "program": "our DFT code", "known_error": "On compounds of trivalent lanthanides with 4f in the core in our tests, it missed measured volumes by 1.5% and five formation enthalpies by 0.1 eV per atom on average. Its competing phases and elements may have used any of our builds. Put on one zero, their energies agreed within 0.13 meV per atom in nine of ten, but about one magnetic run in fifty ended in another state."}, "notes": ["A learned potential took the relaxation's first steps, and DFT finished it. No distortion of lower symmetry was looked for, except any that an order of spins or orbitals brings, so the crystal may be unstable against one.", "The hull is built from a list of measured and predicted phases of these elements, in the same method. Most of those were relaxed by a learned potential and then loosely by DFT, which in a few left the potential's cell as it was.", "The formation energy leaves out zero-point energy, which matters with so much hydrogen.", "A label such as H1 counts that element's sites, in the structure's order.", "Our list of phases has no other structure of this formula, so none was compared.", "Tm is calculated as trivalent, with its 4f electrons held in the core, so their moment and levels are left out. Its PAW file is pslibrary's, regenerated with an added f projector that was set by agreement with VASP.", "Holding 4f in the core leaves false steps in formation energy from one lanthanide to the next. The energy above the hull mostly cancels these steps. A frozen 4f shell overstates the lanthanides' contraction. In our r²SCAN tests against measured cells, insulators' volumes were typically 2% too large with Pr or Nd and 1 to 2% too small with Dy to Tm, against 0.5% too large with Y, La or Lu. Tm's empty 4f level may really lie below the conduction band, and narrow the gap.", "The gap in r²SCAN is typically 20 to 30% too narrow, by our tests."], "values": {"formation_energy_eV_per_atom": -1.194, "energy_above_hull_meV_per_atom": 0, "band_gap_eV": 1.46, "gap_is_direct": false, "least_direct_gap_eV": 1.73, "density_g_per_cm3": 7.95, "volume_Å3_per_atom": 11.15, "magnetic_order_without_4f_moments": "none", "dimensions_of_bonding": 3, "is_polar": false, "nearest_neighbours_Å": {"Tm–H": 2.11, "Tm–S": 2.79}, "neighbours": {"Tm": "7 H (3 at 2.11, 1 at 2.16 and 3 at 2.32 Å) and 3 S at 2.79 Å", "H1": "4 Tm (1 at 2.16 and 3 at 2.32 Å)", "H2": "3 Tm at 2.11 Å", "S": "6 Tm at 2.79 Å"}, "shortest_distances_of_other_pairs_Å": {"Tm–Tm": 3.63}, "lowest_mixture_of_other_formulas": [{"formula": "TmH3", "space_group": "P-3c1", "share_of_atoms": 0.571, "formation_energy_eV_per_atom": -0.729, "structure_is_from": "the Materials Project"}, {"formula": "TmHS", "space_group": "P-6m2", "share_of_atoms": 0.429, "formation_energy_eV_per_atom": -1.785, "structure_is_from": "Alexandria"}], "energy_above_that_mixture_meV_per_atom": -12}, "structure": {"cell": {"a": 3.634, "c": 20.477}, "sites": [["Tm", "6c", 0, 0, 0.2433], ["H", "6c", 0, 0, 0.1378], ["H", "6c", 0, 0, 0.4329], ["S", "3a", 0, 0, 0]], "relaxed_in": "r²SCAN", "before_relaxation": {"source": "a guess, made by putting other elements into another crystal's structure, and relaxing or resizing it with learned potentials", "space_group": "R-3m", "cell": {"a": 3.667, "c": 20.617}, "sites": [["Tm", "6c", 0, 0, 0.2435], ["H", "6c", 0, 0, 0.1379], ["H", "6c", 0, 0, 0.4322], ["S", "3a", 0, 0, 0]]}}, "notes_on_the_results": {"notes": ["Through its 7 H and 3 S, Tm shares faces with 6 Tm, edges with 6 Tm, and corners with 3 Tm.", "The formation energy is relative to hcp Tm (taken without spin, though weak 5d moments would lower that metal by about 25 meV per atom in r²SCAN with 4f frozen), H₂ molecules and orthorhombic S₈.", "The relaxed crystal is itself among the listed phases, one built by analogy with a form of Y₂H₄S.", "No moments survive from a start with parallel spins.", "The band gap is indirect, from Γ to a point near k = (0.14, 0.14, 0). The least direct gap lies at Γ. Here k is in the reciprocal axes of the conventional cell."]}, "run_times": {"relaxation_and_ground_state": ["The learned potential PET-OMat, first guess at the structure, which DFT may not use (7 atoms): 13 s on 4 vCPUs (AMD EPYC).", "Our DFT code, r²SCAN single point, 2 runs (7 atoms): 6 s (196 k-points, spin-polarised) and 10 s (500 k-points) on 4 vCPUs (Intel Xeon).", "Our DFT code, r²SCAN relaxation (7 atoms, 196 k-points, 5 steps): 12 s on 4 vCPUs (Intel Xeon).", "Our DFT code, r²SCAN single point with band energies, 2 runs (7 atoms, 196 k-points): 6 s (bands at 14 k-points) and 8 s (bands at 95 k-points) on 4 vCPUs (Intel Xeon).", "Together these used 3.7 vCPU-minutes."]}}